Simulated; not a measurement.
{"formula": "Na6VF12", "space_group": "P-1", "property": "effective masses", "method": {"name": "r²SCAN without spin–orbit coupling or phonons, as the bare bands' conductivity masses, averaged over each edge's carriers at 300 K", "program": "The DFT code and BoltzTraP2 26.3.1"}, "notes": ["A carrier's mass is the harmonic mean over directions.", "The distance to the next band is the least at one k-point, among the states within 0.1 eV of the edge.", "The moments are held in their order, which a real crystal may have lost at 300 K. Another order, even of nearly the same energy, can halve or double a heavy mass.", "Values are capped at 50 mₑ. A heavier mass is only rough, and the interpolation's noise can make it far too light.", "The remaining notes are on the crystal's structure and ground state.", "Where the moments lie on non-metals, the gap in r²SCAN can be far narrower than a hybrid functional's.", "r²SCAN can choose the wrong magnetic order, or give one to a crystal that really has none."], "caution": "Some of these results are doubtful; see the notes after them.", "values": {"electron_mass_mₑ": "over 50", "electron_masses_by_direction_mₑ": {"at 18° from [01−1]": "over 50", "at 4° from [110]": "over 50", "at 14° from [1−1−1]": "over 50"}, "electron_density_of_states_mass_mₑ": 19, "effective_density_of_conduction_states_at_300_K_per_cm3": 2.1e+21, "distance_to_the_next_conduction_band_of_its_spin_eV": 0.32, "hole_mass_mₑ": "over 50", "hole_masses_by_direction_mₑ": {"along [10−1]": 40, "at 17° from [1−11]": "over 50", "at 15° from [111]": "over 50"}, "hole_density_of_states_mass_mₑ": 25, "effective_density_of_valence_states_at_300_K_per_cm3": 3.1e+21, "distance_to_the_next_valence_band_of_its_spin_eV": 0.03}, "structure": {"cell": {"a": 6.2, "b": 6.212, "c": 6.924, "alpha": 74.04, "beta": 83.6, "gamma": 89.83}, "sites": [["Na", "2i", 0.1053, 0.3555, 0.383], ["Na", "2i", 0.3511, 0.6433, 0.8444], ["Na", "2i", 0.4691, 0.7451, 0.351], ["V", "1a", 0, 0, 0], ["F", "2i", 0.0167, 0.2629, 0.0566], ["F", "2i", 0.0543, 0.8669, 0.2514], ["F", "2i", 0.2361, 0.5234, 0.5998], ["F", "2i", 0.284, 0.0183, 0.9146], ["F", "2i", 0.3568, 0.5473, 0.1663], ["F", "2i", 0.4099, 0.1051, 0.4051]], "relaxed_in": "r²SCAN", "starting_structure": "a calculated one from the Alexandria database"}, "ground_state": {"method": "r²SCAN", "program": "dft", "energy_above_hull_meV_per_atom": 56, "magnetic_order": "antiferromagnetic", "kind_of_order_is_decided_in_this_method": false}, "notes_on_the_results": {"notes": ["Electrons: 71 mₑ at 18° from [01−1], 260 at 4° from [110] and 1400 at 14° from [1−1−1], with a harmonic mean of 160. Their density-of-states mass, with all bands and valleys, is 19.4 mₑ. At the edge's own wavevector, the next band of its spin lies 0.35 eV higher. Among the states within 0.1 eV of the edge, that vertical distance falls to about 0.32 eV.", "Holes: 40.0 mₑ along [10−1], 350 at 17° from [1−11] and 2700 at 15° from [111], with a harmonic mean of 110. Their density-of-states mass, with all bands and valleys, is 24.7 mₑ. At the edge's own wavevector, the next band of its spin lies 0.03 eV lower. Among the states within 0.1 eV of the edge, that vertical distance is no smaller.", "The gap of these bands, 0.97 eV, is well under HSE06's, 2.46, so their edges may be other states than the real ones, or have other shapes.", "The magnetic cell is twice as large as the crystal's primitive cell. That folds the bands, so the next band can be the same one, brought from another wavevector.", "The remaining notes are on the crystal's structure and ground state.", "The crystal's relaxation began in space group R-3 with 19 atoms in the primitive cell, and didn't keep that symmetry.", "Against the structure on which the magnetic orders were first compared, the lowest one's relaxation strains the crystal by up to 15.1% and shifts atoms by up to 0.85 Å.", "Relaxed from the crystal's structure, a start with parallel spins ends as low or lower, so the magnetic order is in doubt."], "on_the_method": {"known_error": "We have no test on magnets or on bands as narrow as its electrons' and holes', whose masses depend strongly on the functional, and whose real carriers often hop as small polarons."}}, "run_times": {"this_property": ["r²SCAN single point with band energies, 4 runs (38 atoms, 175 k-points, spin-polarised): from 1.7 min (bands at 40 k-points) to 7.0 min (bands at 320 k-points) on 16 vCPUs (Intel Xeon), summing to 15 min.", "BoltzTraP2, band interpolation and Boltzmann transport (38 atoms, 38 bands, 61 irreducible k-points): 10 s on 4 vCPUs (AMD EPYC).", "Together these used 3.9 vCPU-hours."]}}